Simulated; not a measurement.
{"material": "amorphous SiO₂/largely crystalline HfO₂ with an oxide layer of 50% In and 50% Sc", "family": "dipole layers between amorphous silica and largely crystalline hafnia", "design": {"dopant": "In", "codopant": "Sc", "share": 50}, "added_cations_1e14_per_cm2": {"In": 3.63, "Sc": 3.63}, "method": "Learned potentials made this structure. NEP89 quenched the two films, and PET-MAD relaxed them, and then, with every mass set to 25 u, melted the middle of the stack at 5000 K, held it at 3200 K for 4.5 ps, cooled it to 1400 K in 9 ps and then to 100 K, and relaxed it. r²SCAN at 500 eV (PAW, Γ point, dipole correction) then relaxed it for up to 12 steps, towards 0.12 eV/Å. Atoms tagged 0 stayed where the potentials put them, and those tagged 2 moved as one body. The undoped stacks' and crystalline oxides' values were calculated beforehand in the DFT code, with the same PAW files. A threshold shift is the vacuum step of a blank, which is the same stack with a layer of HfO₂, less this stack's.", "check_against_measurements": "This method missed its check: for six elements, differences between mean shifts were 0.32 V off, where 0.25 was allowed and predicting no change gives 0.44. That supports a large change's direction, and not its size. The other quantities are unchecked. No measured shift was compared for In. Measured with Sc alone, in other stacks: −0.05 V for a whole film of its oxide, with fixed charge taken out (Adachi et al., ECS Transactions 11(4), 157, 2007).", "limits": "There is no silicon channel, gate metal or fixed charge, and the layer was put at the interface by hand. The potentials have no explicit long-range electrostatics. PET-MAD's energies favour large dipoles more than r²SCAN's do, so it probably exaggerates differences between layers. The slab's free faces can set its gap. The melt's height is fixed by an assumed volume for each oxide, which the added thickness mostly repeats.", "note": "This is one small glass. Its step scatters from glass to glass by 0.6 to 1.2 V, depending on the layer, so only the mean of many is a prediction. A state's shares are as the DFT code divides it among the atoms, and another division would give other shares.", "zero_of_the_shifts": "The blank only adds HfO₂ to HfO₂, which should shift nothing, yet its vacuum step lies 0.26 ± 0.05 V from that of the stack with no layer, for an unknown cause. So the zero of these shifts is unsure by about that much, and those from the blank were mostly more negative than the measured ones. This layer's mean shift is negative from the blank and positive from the stack with no layer, so the calculation doesn't show which way it moves a threshold.", "threshold_shift_of_all_cells_V": {"mean": -0.08, "standard_error": 0.066, "cells": 127, "mean_from_the_stack_with_no_layer": 0.192}, "r2SCAN": {"vacuum_step_hafnia_less_silica_eV": -1.598, "slab_gap_eV": 3.716, "highest_filled_state_shares": {"O": 0.96, "Si": 0.0, "Hf": 0.04, "In": 0.0, "Sc": 0.0}, "lowest_empty_state_shares": {"O": 0.57, "Si": 0.01, "Hf": 0.25, "In": 0.15, "Sc": 0.02}, "threshold_shift_V": -0.077, "largest_force_left_eV_per_angstrom": 0.055, "dopants": {"In": {"effective_coordination_number": 4.94, "oxygen_bond_angstrom": 2.115, "share_of_its_oxygens_on_Si": 0.35, "share_of_its_oxygens_on_Hf": 0.7}, "Sc": {"effective_coordination_number": 4.94, "oxygen_bond_angstrom": 2.085, "share_of_its_oxygens_on_Si": 0.47, "share_of_its_oxygens_on_Hf": 0.63}}, "Si_O_Si_bridges": 40, "oxygens_on_one_Si": 16, "O_O_bonds": 0}, "structure_from_the_learned_potentials": {"cell_angstrom": [10.5, 10.5, 29.0], "elements": "O O O Si O O O Si Si Si O O O O Si O O O O O O O O O O Si Si O O O Si Si O Si O O Si O O O Si Si Si O Si O O Si O O O O O O O O Si O Si O O Si Si O Si O Si Si O Si O O O Hf O O Hf O O Hf O O O Hf O O Hf Hf Hf O O Hf Hf O O O Hf Hf O O O O O O O Hf O Hf Hf Hf O O O O O O O Hf O O Hf O O Hf O Hf O O O Hf Hf O Hf O O O O O O O O Hf Hf O In O Sc O O Sc O O O Sc O Sc O In O O In O In O", "tags": "10011101101011011000001010011010111000100000101001110010001011000011011122122111111212222111221121222212211112121222111122112111111121211222212111111111111111111111", "positions_angstrom": [[4.948, 9.829, 11.554], [8.244, 7.063, 5.165], [1.873, 1.411, 6.984], [2.12, 4.637, 10.661], [1.868, 4.644, 12.238], [2.261, 6.15, 10.142], [1.326, 9.439, 7.254], [6.976, 6.254, 10.799], [10.262, 2.888, 9.581], [7.905, 9.722, 8.461], [7.015, 2.277, 16.396], [9.821, 8.393, 6.443], [8.227, 6.791, 11.679], [1.142, 3.7, 9.787], [4.308, 3.884, 6.374], [0.295, 0.367, 13.238], [5.836, 2.988, 10.051], [9.495, 9.501, 8.79], [7.973, 9.884, 5.25], [5.726, 4.216, 5.65], [7.394, 2.097, 5.518], [3.8, 10.243, 7.479], [6.191, 10.389, 15.586], [7.485, 3.846, 7.567], [7.407, 5.926, 9.286], [7.238, 3.66, 5.954], [0.405, 1.994, 6.734], [10.202, 1.863, 10.874], [6.352, 5.013, 11.582], [1.698, 5.361, 7.72], [0.645, 7.59, 16.032], [2.68, 9.256, 8.101], [3.588, 3.98, 10.477], [0.602, 9.228, 13.274], [0.035, 8.302, 17.449], [7.784, 0.582, 7.58], [1.443, 4.853, 6.19], [3.001, 4.612, 5.679], [7.414, 2.552, 12.088], [8.394, 4.509, 5.175], [8.338, 4.94, 8.425], [3.43, 1.327, 7.374], [1.965, 6.646, 8.66], [0.536, 7.417, 8.716], [6.228, 9.059, 10.986], [4.382, 4.26, 7.978], [9.14, 4.06, 9.539], [0.031, 8.687, 7.846], [7.431, 8.528, 7.422], [2.507, 9.73, 9.653], [1.975, 9.061, 12.493], [0.523, 8.64, 14.781], [0.649, 3.451, 6.097], [0.347, 5.81, 5.386], [7.006, 9.784, 9.784], [4.195, 2.248, 6.286], [9.213, 5.822, 5.702], [9.158, 5.789, 7.328], [6.145, 3.393, 11.614], [9.852, 1.128, 5.854], [2.192, 7.236, 16.302], [0.498, 1.735, 12.31], [8.248, 0.815, 6.026], [3.086, 7.684, 8.041], [8.273, 8.459, 6.007], [10.147, 2.132, 8.129], [8.392, 7.973, 12.769], [4.445, 3.302, 9.296], [3.798, 1.894, 8.846], [7.511, 0.806, 15.996], [9.832, 8.598, 12.486], [5.932, 7.504, 10.679], [9.217, 1.071, 21.559], [5.293, 9.908, 22.26], [2.187, 9.722, 19.49], [4.019, 2.765, 23.457], [5.492, 6.228, 21.947], [4.973, 9.752, 19.921], [9.54, 8.004, 21.117], [4.104, 6.783, 15.82], [2.101, 1.619, 18.214], [6.571, 1.203, 18.862], [1.87, 4.358, 18.306], [2.912, 7.791, 23.204], [4.573, 7.918, 14.391], [1.125, 4.441, 21.764], [5.386, 2.695, 21.917], [7.846, 1.028, 23.095], [0.455, 6.437, 21.747], [8.261, 6.242, 17.88], [9.737, 9.878, 19.49], [3.546, 0.907, 19.398], [2.672, 4.444, 23.066], [3.473, 9.746, 23.652], [8.98, 3.886, 21.302], [9.938, 6.019, 19.791], [0.054, 2.639, 22.024], [0.442, 2.944, 18.305], [6.092, 8.176, 22.749], [6.941, 6.016, 23.444], [3.879, 4.348, 21.421], [6.407, 4.414, 21.54], [0.692, 3.383, 16.271], [8.806, 9.549, 23.057], [1.218, 8.386, 22.294], [3.36, 4.92, 19.512], [7.951, 10.374, 17.288], [6.121, 6.51, 18.2], [9.176, 7.791, 19.016], [8.068, 7.65, 22.618], [6.516, 4.547, 18.693], [9.215, 2.698, 23.577], [4.34, 2.794, 19.504], [1.542, 2.774, 23.629], [1.643, 6.199, 23.508], [1.196, 0.782, 22.089], [4.216, 2.729, 16.553], [6.024, 9.838, 18.098], [7.188, 8.292, 18.762], [8.915, 3.21, 18.68], [10.304, 9.878, 21.496], [3.946, 7.818, 21.546], [3.367, 5.014, 14.794], [2.688, 3.994, 16.4], [6.23, 0.085, 23.835], [8.198, 6.15, 15.659], [7.415, 6.647, 20.88], [2.16, 6.439, 20.16], [8.004, 4.548, 14.735], [3.108, 3.475, 13.225], [8.285, 4.821, 19.672], [4.284, 0.281, 17.586], [7.979, 4.342, 22.942], [1.701, 0.205, 15.968], [6.51, 0.967, 21.53], [3.986, 0.455, 13.921], [2.43, 2.471, 14.817], [6.74, 2.78, 23.425], [9.371, 6.074, 22.954], [3.896, 0.969, 21.581], [4.098, 6.056, 23.466], [3.54, 0.937, 15.746], [2.772, 1.164, 23.228], [4.88, 6.323, 19.846], [5.477, 9.579, 13.767], [4.934, 3.144, 12.674], [0.341, 1.629, 15.335], [4.702, 8.037, 17.661], [8.703, 1.059, 14.905], [8.607, 1.119, 18.872], [10.423, 2.762, 13.433], [4.085, 5.313, 17.545], [10.092, 1.257, 17.387], [5.802, 2.853, 17.877], [8.064, 7.587, 14.277], [2.975, 10.34, 11.445], [10.192, 6.336, 15.786], [3.458, 8.072, 19.519], [2.119, 1.825, 12.06], [7.182, 9.097, 12.381], [8.348, 2.852, 13.816], [0.474, 2.267, 20.123], [0.928, 10.222, 17.906], [6.177, 6.388, 16.199]]}, "structure_after_r2SCAN": {"cell_angstrom": [10.5, 10.5, 29.0], "elements": "O O O Si O O O Si Si Si O O O O Si O O O O O O O O O O Si Si O O O Si Si O Si O O Si O O O Si Si Si O Si O O Si O O O O O O O O Si O Si O O Si Si O Si O Si Si O Si O O O Hf O O Hf O O Hf O O O Hf O O Hf Hf Hf O O Hf Hf O O O Hf Hf O O O O O O O Hf O Hf Hf Hf O O O O O O O Hf O O Hf O O Hf O Hf O O O Hf Hf O Hf O O O O O O O O Hf Hf O In O Sc O O Sc O O O Sc O Sc O In O O In O In O", "tags": "10011101101011011000001010011010111000100000101001110010001011000011011122122111111212222111221121222212211112121222111122112111111121211222212111111111111111111111", "positions_angstrom": [[4.946, 9.799, 11.488], [8.244, 7.063, 5.165], [1.873, 1.411, 6.984], [2.112, 4.62, 10.642], [1.838, 4.579, 12.212], [2.27, 6.134, 10.136], [1.326, 9.439, 7.254], [6.928, 6.222, 10.765], [10.265, 2.894, 9.562], [7.905, 9.722, 8.461], [7.03, 2.155, 16.227], [9.821, 8.393, 6.443], [8.199, 6.738, 11.622], [1.164, 3.676, 9.749], [4.308, 3.884, 6.374], [0.328, 0.274, 13.123], [5.852, 2.988, 9.999], [9.495, 9.501, 8.79], [7.973, 9.884, 5.25], [5.726, 4.216, 5.65], [7.394, 2.097, 5.518], [3.8, 10.243, 7.479], [6.169, 10.282, 15.466], [7.485, 3.846, 7.567], [7.363, 5.9, 9.256], [7.238, 3.66, 5.954], [0.405, 1.994, 6.734], [10.192, 1.838, 10.818], [6.287, 4.996, 11.56], [1.698, 5.361, 7.72], [0.636, 7.476, 15.904], [2.68, 9.256, 8.101], [3.59, 3.954, 10.498], [0.607, 9.13, 13.178], [0.031, 8.186, 17.319], [7.784, 0.582, 7.58], [1.443, 4.853, 6.19], [3.001, 4.612, 5.679], [7.489, 2.564, 11.968], [8.394, 4.509, 5.175], [8.338, 4.94, 8.425], [3.43, 1.327, 7.374], [1.965, 6.646, 8.66], [0.536, 7.417, 8.716], [6.217, 9.023, 10.931], [4.382, 4.26, 7.978], [9.164, 4.087, 9.536], [0.031, 8.687, 7.846], [7.431, 8.528, 7.422], [2.497, 9.733, 9.646], [1.994, 8.926, 12.44], [0.484, 8.56, 14.689], [0.649, 3.451, 6.097], [0.347, 5.81, 5.386], [6.993, 9.779, 9.762], [4.195, 2.248, 6.286], [9.213, 5.822, 5.702], [9.158, 5.789, 7.328], [6.175, 3.364, 11.561], [9.852, 1.128, 5.854], [2.187, 7.126, 16.156], [0.494, 1.667, 12.234], [8.248, 0.815, 6.026], [3.086, 7.684, 8.041], [8.273, 8.459, 6.007], [10.147, 2.132, 8.129], [8.39, 7.929, 12.691], [4.446, 3.297, 9.288], [3.798, 1.894, 8.846], [7.52, 0.671, 15.852], [9.83, 8.532, 12.381], [5.896, 7.475, 10.636], [9.163, 0.971, 21.391], [5.239, 9.808, 22.092], [2.149, 9.634, 19.352], [3.965, 2.665, 23.289], [5.438, 6.128, 21.779], [4.94, 9.655, 19.759], [9.485, 7.907, 20.948], [4.098, 6.664, 15.634], [2.079, 1.531, 18.074], [6.583, 1.093, 18.711], [1.866, 4.242, 18.168], [2.859, 7.69, 23.035], [4.57, 7.788, 14.203], [1.071, 4.341, 21.596], [5.332, 2.595, 21.749], [7.793, 0.928, 22.927], [0.401, 6.337, 21.579], [8.227, 6.148, 17.724], [9.706, 9.775, 19.327], [3.521, 0.808, 19.242], [2.619, 4.344, 22.898], [3.42, 9.645, 23.484], [8.926, 3.785, 21.136], [9.903, 5.92, 19.62], [0.0, 2.539, 21.856], [0.415, 2.861, 18.146], [6.038, 8.076, 22.58], [6.887, 5.916, 23.276], [3.825, 4.248, 21.253], [6.353, 4.314, 21.372], [0.695, 3.277, 16.123], [8.753, 9.449, 22.889], [1.164, 8.286, 22.126], [3.348, 4.828, 19.35], [7.951, 10.253, 17.146], [6.089, 6.417, 18.034], [9.137, 7.697, 18.86], [8.014, 7.55, 22.45], [6.479, 4.454, 18.527], [9.161, 2.598, 23.408], [4.36, 2.676, 19.366], [1.488, 2.674, 23.461], [1.589, 6.099, 23.34], [1.143, 0.682, 21.92], [4.215, 2.63, 16.433], [6.009, 9.738, 17.943], [7.155, 8.194, 18.611], [8.884, 3.136, 18.498], [10.25, 9.778, 21.327], [3.892, 7.718, 21.377], [3.401, 4.902, 14.651], [2.688, 3.893, 16.263], [6.176, -0.015, 23.666], [8.185, 6.072, 15.528], [7.381, 6.535, 20.712], [2.135, 6.326, 20.01], [7.992, 4.48, 14.603], [3.14, 3.392, 13.1], [8.25, 4.729, 19.505], [4.269, 0.189, 17.438], [7.925, 4.242, 22.774], [1.712, 0.107, 15.828], [6.456, 0.867, 21.362], [3.948, 0.342, 13.767], [2.451, 2.38, 14.684], [6.686, 2.68, 23.257], [9.317, 5.974, 22.786], [3.842, 0.869, 21.413], [4.044, 5.956, 23.298], [3.532, 0.846, 15.599], [2.718, 1.064, 23.06], [4.855, 6.234, 19.683], [5.461, 9.477, 13.661], [4.99, 3.022, 12.623], [0.343, 1.523, 15.204], [4.674, 7.939, 17.498], [8.699, 0.902, 14.749], [8.612, 1.038, 18.734], [10.414, 2.665, 13.374], [4.06, 5.224, 17.382], [10.077, 1.166, 17.23], [5.809, 2.742, 17.726], [8.068, 7.558, 14.205], [2.971, 10.287, 11.466], [10.184, 6.223, 15.653], [3.407, 7.972, 19.346], [2.113, 1.766, 11.98], [7.189, 9.052, 12.309], [8.334, 2.744, 13.759], [0.364, 2.12, 19.942], [0.908, 10.119, 17.749], [6.156, 6.301, 16.037]]}, "run_times": ["melt and quench of 2 cells with the learned potential PET-MAD, 64 runs (164 atoms): 2,557 to 7,213 s each on 4 vCPUs (AMD EPYC, Intel Xeon).", "r²SCAN relaxation, 128 runs (164 atoms): 101 to 719 s each on 16 vCPUs (AMD EPYC, Intel Xeon).", "HSE06 single point, 4 runs (164 atoms): 594 to 761 s each on 16 vCPUs (AMD EPYC, Intel Xeon)."]}